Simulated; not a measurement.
{"series": "Ge adatoms on metals' fcc (100) faces", "what_changes": "the substrate's metal", "about": "These values are gathered from the members' own records, and the series may have further members that aren't given here. A pair of members is compared in the methods that have both. The methods disagree on it if two put it in opposite orders, each by more than any stated margin, and it's otherwise too close to tell if one is within that margin. Signs are counted likewise. A percentage is null where the mean size is within the margin. Agreement between methods doesn't show that they're right.", "quantities": [{"quantity": "barrier for hopping, in the easiest direction, in eV", "methods_and_checks": ["Plane-wave PAW in the DFT code. Sites and paths were searched on a learned potential that was corrected to each member's first method, and were converged in every semilocal one, while any hybrid's values are single points. A barrier for hopping is the highest saddle on the lowest route that was found from the adatom's lowest site to a copy of it, less that site's energy. On flat faces, mostly of metals, r²SCAN+rVV10's barriers have a median error of 26% against 87 measurements, which misses our mark of 20%."], "members": [{"member": "Al(100)", "r²SCAN+rVV10": 0.87, "PBEsol": 0.79, "RPBE": 0.725}, {"member": "fcc Co(100)", "RPBE": 0.53, "r²SCAN+rVV10": 0.615}, {"member": "Ni(100)", "RPBE": 0.665, "r²SCAN+rVV10": 0.773}, {"member": "Cu(100)", "r²SCAN+rVV10": 0.743, "PBEsol": 0.727, "RPBE": 0.635}, {"member": "Rh(100)", "note": "Its own record lists a doubt.", "r²SCAN+rVV10": 1.003, "PBEsol": 1.0, "RPBE": 0.846}, {"member": "Pd(100)", "note": "Its own record lists a doubt.", "PBEsol": 1.211, "r²SCAN+rVV10": 1.204, "RPBE": 1.07}, {"member": "Ag(100)", "r²SCAN+rVV10": 0.77, "PBEsol": 0.788, "RPBE": 0.664}, {"member": "Ir(100)", "r²SCAN+rVV10": 0.937, "PBEsol": 0.941, "RPBE": 0.782}, {"member": "Pt(100)", "r²SCAN+rVV10": 1.042, "PBEsol": 1.04, "RPBE": 0.884}], "agreement": {"margin": 0.02, "RPBE against r²SCAN+rVV10": {"on_each_member's_sign": {"agree": 9, "disagree": 0}, "on_each_pair's_order": {"agree": 35, "disagree": 0, "too_close_to_tell": 1}, "mean_difference": -0.128, "mean_absolute_difference_as_percent_of_the_mean_size": 14.5, "mean_absolute_difference_in_changes_between_members_as_percent_of_their_mean_size": 14.8}, "PBEsol against r²SCAN+rVV10": {"on_each_member's_sign": {"agree": 7, "disagree": 0}, "on_each_pair's_order": {"agree": 20, "disagree": 0, "too_close_to_tell": 1}, "mean_difference": -0.0103, "mean_absolute_difference_as_percent_of_the_mean_size": 2.0, "mean_absolute_difference_in_changes_between_members_as_percent_of_their_mean_size": 16.8}}}, {"quantity": "barrier for exchange with a surface atom, in eV", "methods_and_checks": ["Plane-wave PAW in the DFT code. Sites and paths were searched on a learned potential that was corrected to each member's first method, and were converged in every semilocal one, while any hybrid's values are single points. In an exchange the adatom takes a surface atom's place, and that atom becomes the adatom. On flat faces, mostly of metals, r²SCAN+rVV10's barriers have a median error of 26% against 87 measurements, which misses our mark of 20%."], "members": [{"member": "Al(100)", "r²SCAN+rVV10": 0.835, "PBEsol": 0.621}, {"member": "fcc Co(100)", "RPBE": 1.109, "r²SCAN+rVV10": 1.413}, {"member": "Ni(100)", "RPBE": 0.929, "r²SCAN+rVV10": 1.095}, {"member": "Cu(100)", "r²SCAN+rVV10": 0.783, "PBEsol": 0.764, "RPBE": 0.641}, {"member": "Rh(100)", "note": "Its own record lists a doubt.", "r²SCAN+rVV10": 1.26, "PBEsol": 1.402, "RPBE": 1.137}, {"member": "Pd(100)", "note": "Its own record lists a doubt.", "PBEsol": 0.768, "r²SCAN+rVV10": 0.757, "RPBE": 0.57}, {"member": "Ag(100)", "r²SCAN+rVV10": 0.571, "PBEsol": 0.599, "RPBE": 0.412}], "agreement": {"margin": 0.02, "RPBE against r²SCAN+rVV10": {"on_each_member's_sign": {"agree": 6, "disagree": 0}, "on_each_pair's_order": {"agree": 14, "disagree": 1}, "mean_difference": -0.18, "mean_absolute_difference_as_percent_of_the_mean_size": 18.4, "mean_absolute_difference_in_changes_between_members_as_percent_of_their_mean_size": 17.4}, "PBEsol against r²SCAN+rVV10": {"on_each_member's_sign": {"agree": 5, "disagree": 0}, "on_each_pair's_order": {"agree": 7, "disagree": 2, "too_close_to_tell": 1}, "mean_difference": -0.0104, "mean_absolute_difference_as_percent_of_the_mean_size": 9.8, "mean_absolute_difference_in_changes_between_members_as_percent_of_their_mean_size": 52.1}}}, {"quantity": "adsorption energy, in eV", "methods_and_checks": ["Plane-wave PAW in the DFT code. Sites and paths were searched on a learned potential that was corrected to each member's first method, and were converged in every semilocal one, while any hybrid's values are single points. An adsorption energy is from the clean slab and the free atom, and is negative where the atom binds. Against 26 measured adsorption energies of metal atoms, nearly all on metals, r²SCAN+rVV10's median error is 26% (0.53 eV; always guessing the measured median gives 15%), and it binds too strongly in 21. That misses our mark of 10%."], "members": [{"member": "Al(100)", "r²SCAN+rVV10": -4.345, "PBEsol": -4.488, "RPBE": -3.775}, {"member": "fcc Co(100)", "RPBE": -4.211, "r²SCAN+rVV10": -4.778}, {"member": "Ni(100)", "RPBE": -4.552, "r²SCAN+rVV10": -5.383}, {"member": "Cu(100)", "r²SCAN+rVV10": -4.448, "PBEsol": -4.588, "RPBE": -3.598}, {"member": "Rh(100)", "note": "Its own record lists a doubt.", "r²SCAN+rVV10": -6.158, "PBEsol": -6.248, "RPBE": -5.181}, {"member": "Pd(100)", "note": "Its own record lists a doubt.", "PBEsol": -6.42, "r²SCAN+rVV10": -6.18, "RPBE": -5.274}, {"member": "Ag(100)", "r²SCAN+rVV10": -3.721, "PBEsol": -3.996, "RPBE": -3.01}, {"member": "Ir(100)", "r²SCAN+rVV10": -6.43, "PBEsol": -6.472, "RPBE": -5.426}, {"member": "Pt(100)", "r²SCAN+rVV10": -6.644, "PBEsol": -6.69, "RPBE": -5.614}], "agreement": {"margin": 0.02, "all methods": {"on_each_member's_sign": {"agree": 9, "disagree": 0}, "on_each_pair's_order": {"agree": 35, "disagree": 1}}, "RPBE against r²SCAN+rVV10": {"on_each_member's_sign": {"agree": 9, "disagree": 0}, "on_each_pair's_order": {"agree": 35, "disagree": 1}, "mean_difference": 0.827, "mean_absolute_difference_as_percent_of_the_mean_size": 15.5, "mean_absolute_difference_in_changes_between_members_as_percent_of_their_mean_size": 16.5}, "PBEsol against r²SCAN+rVV10": {"on_each_member's_sign": {"agree": 7, "disagree": 0}, "on_each_pair's_order": {"agree": 21, "disagree": 0}, "mean_difference": -0.139, "mean_absolute_difference_as_percent_of_the_mean_size": 2.6, "mean_absolute_difference_in_changes_between_members_as_percent_of_their_mean_size": 7.8}}}]}